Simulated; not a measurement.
{"formula": "Ba2PdPtGa6", "space_group": "R-3m", "property": "plasma frequency and Fermi velocity", "method": {"name": "r²SCAN", "program": "The DFT code and BoltzTraP2 26.3.1", "known_error": "In our tests on 28 metals, its plasma frequencies missed the measured ones by 13% in the median and were mostly too high, most of all in the magnets Fe and FeSn, at 1.7 and 2.6 times the measured."}, "notes": ["BoltzTraP2 interpolated the bands from 288 irreducible k-points. The sums over the Fermi surface are at 300 K, without spin–orbit coupling. The plasma frequency is Drude's, unscreened. All electrons are taken to have one mean free path λ, which isn't calculated. Correlations that make electrons heavier are left out."], "structure": {"cell": {"a": 6.583, "c": 17.913}, "sites": [["Ba", "6c", 0, 0, 0.2046], ["Pd", "3a", 0, 0, 0], ["Pt", "3b", 0, 0, 0.5], ["Ga", "18h", 0.1323, 0.8677, 0.6165]], "relaxed_in": "r²SCAN", "starting_structure": "a calculated one from the Alexandria database"}, "values": {"plasma_frequency_eV": 2.39, "rms_fermi_velocity_1e5_m_per_s": 4.65, "resistivity_times_mean_free_path_1e-16_ohm_m2": 44.6, "lowest_plasma_frequency_eV": 2.35, "highest_plasma_frequency_eV": 2.46, "resistivity_times_mean_free_path_along_best_axis_1e-16_ohm_m2": 43.0, "resistivity_times_mean_free_path_along_worst_axis_1e-16_ohm_m2": 48.2}, "ground_state": {"method": "r²SCAN", "program": "dft", "energy_above_hull_meV_per_atom": 49, "magnetic_order": "none"}, "notes_on_the_results": {"notes": ["The plasma frequency is 2.35 eV in the ab plane and 2.46 along c, with a root mean square of 2.39. On their own k-mesh, these sums have 0.23 states per eV and atom at the Fermi level.", "The resistivity times λ is 43.0 × 10⁻¹⁶ Ω m² in the ab plane and 48.2 along c, with a harmonic mean of 44.6."]}, "run_times": {"this_property": ["r²SCAN single point with band energies (10 atoms, 6×6×6 k-mesh, bands at 44 k-points): 20 s on 4 vCPUs (AMD EPYC).", "r²SCAN single point with band energies, 4 runs (10 atoms, 6×6×6 k-mesh): from 11 s (bands at 111 k-points) to 15 s (bands at 320 k-points) on 16 vCPUs (AMD EPYC), summing to 51 s.", "BoltzTraP2, band interpolation and Boltzmann transport, 3 runs (10 atoms, 4 bands): from 4 s (44 irreducible k-points) to 5 s (288 irreducible k-points) on 4 vCPUs (AMD EPYC), summing to 13 s.", "Together these used 16 vCPU-minutes."]}}